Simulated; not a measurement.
{"subject": "Segregation of Ru to the coincidence interface of Cu(111) with Ta-terminated rock-salt TaN(111)", "series": ["Guests at the coincidence interface of Cu(111) with Ta-terminated rock-salt TaN(111), in which the guest changes", "Ru at the interfaces of Cu (fcc), in which the other material or the faces that meet changes"], "method": "Plane-wave PAW r²SCAN, at a cutoff of 510 eV, with no spin–orbit coupling, zero-point energy or entropy. The periodic cell has 154 sites and one guest for every 0.72 nm² of the interface, 9.1 Å from its images. Its size is fixed, and its second interface, whose atoms are held, is 14.6 Å away across the Cu. The learned potential PET-MAD proposed forms at the interface from 41 starts. r²SCAN relaxed 8 of those forms, mostly the likeliest to be lowest. The perfect crystal, in a cell of 108 sites, was searched likewise. The starts had the guest both on sites and in holes, and an atom that it replaces goes to the perfect crystal. A guest beside a vacancy wasn't tried, and a large one may lie lower there. Nor was it tried on the sites of the TaN or inside that, where it may lie lower. Relaxations ran to 0.015 eV/Å, looser than the program's default, on 6 k-points with a Gaussian smearing of 0.25 eV. Each energy is a single point on 33 k-points, at a smearing of 0.15 eV, with a search for lower electronic states, extrapolated to no smearing. In those the program solves a few k-points and interpolates to the rest, which isn't its default, and the search's trials take a coarser mesh. The other cells' meshes are about as dense. The other methods are such single points on r²SCAN's lowest structures, scaled to their own volume of Cu: PBEsol (480 eV, lengths × 0.9964) and RPBE (480 eV, lengths × 1.0269). Neighbours are an element's atoms up to 1.25 times as far as its nearest. A segregation energy is a form's energy less that of the guest's lowest form in the perfect crystal, so a negative one means that the interface binds it. Whether the guest would dissolve or precipitate isn't tested.", "known_errors": "In our tests on 6 cases at interfaces, twice the area moved the lowest segregation energy by 0.04 eV on average (8% of the mean size, and at most 0.11 eV), and the change in the work of separation by 0.07 eV on average (8% of the mean size, and at most 0.18 eV). Harder searches on other potentials found a form over 0.05 eV lower, in the bulk or at the interface, in none of 20 random cases, and on the faces in 4 of 20. None of those tests had a compound wire or SiO2. ", "lab_check": "Too few measurements could be compared to pass or fail our segregation energies at interfaces. Against the only one, a loosely measured enthalpy at Al's interface with Al₂O₃, r²SCAN bound the guest too weakly, by 57% of the measured size.", "clean_interface": {"method": "r²SCAN", "surface_cells_of_wire_and_partner": [13, 9], "angle_between_their_shortest_lattice_vectors_deg": 13.9, "wire_strain_percent": 0, "partner_principal_strains_percent": [-2.3, -2.3], "wire_thickness_A": 14.6, "partner_thickness_A": 10.1, "wire_atoms_in_a_full_layer": 13, "wire_atoms_added_at_the_interface": 0, "wires_outer_layers": [{"atoms": 13, "spacing_from_the_partners_first_layer_A": 2.23}], "pairs_across_the_interface": {"Cu-N": {"shortest_A": 3.46}, "Cu-Ta": {"shortest_A": 2.46, "within_3.62_A": {"pairs_per_nm2": 52.8, "mean_A": 2.85}}}, "work_of_separation_J_m2": 4.08, "work_of_parting_one_layer_within_the_wire_J_m2": 2.9, "partner": "Every layer of it has distorted, by 0.15 to 0.3 Å.", "found_by": "learned potentials' searches over translations and the number of the wire's atoms, with the lowest forms relaxed in r²SCAN. The orientation and termination were chosen, and the interface was kept sharp."}, "in_the_perfect_crystal": [{"form": "in place of Cu", "r²SCAN": {"site_without_the_guest": {"neighbours": "12 Cu at a mean 2.53 Å", "Voronoi_volume_A3": 11.4}, "guest_to_neighbours_A": {"Cu": [2.55, 2.55, 2.56, 2.56, 2.56, 2.56, 2.56, 2.56, 2.56, 2.56, 2.56, 2.56]}, "guest_Voronoi_volume_A3": 11.8, "largest_move_of_the_host_A": 0.03, "guest_Bader_charge_e": -0.25}}], "at_the_interface": [{"form": "in place of Cu, 1.1 Å from the plane", "such_places_per_nm2": 1.39, "r²SCAN": {"site_without_the_guest": {"neighbours": "9 Cu at a mean 2.57 Å and 3 Ta at a mean 2.84 Å", "Voronoi_volume_A3": 12.5}, "guest_to_neighbours_A": {"Ta": [2.45, 2.67], "Cu": [2.52, 2.53, 2.53, 2.56, 2.57, 2.59, 2.78, 2.82, 2.92]}, "guest_Voronoi_volume_A3": 13.1, "largest_move_of_the_host_A": 0.13, "guest_Bader_charge_e": -0.66, "segregation_energy_eV": -0.81}}, {"form": "in place of Cu, 1.0 Å from the plane", "such_places_per_nm2": 1.39, "r²SCAN": {"site_without_the_guest": {"neighbours": "9 Cu at a mean 2.57 Å and 3 Ta at a mean 2.79 Å", "Voronoi_volume_A3": 12.5}, "guest_to_neighbours_A": {"Cu": [2.49, 2.52, 2.59, 2.61, 2.64, 2.65, 2.71, 2.76, 2.83], "Ta": [2.53, 2.56, 2.99]}, "guest_Voronoi_volume_A3": 13.0, "largest_move_of_the_host_A": 0.22, "guest_Bader_charge_e": -0.66, "segregation_energy_eV": -0.8}}, {"form": "in place of Cu, 1.1 Å from the plane", "such_places_per_nm2": 1.39, "r²SCAN": {"site_without_the_guest": {"neighbours": "8 Cu at a mean 2.52 Å and 3 Ta at a mean 2.77 Å", "Voronoi_volume_A3": 12.5}, "guest_to_neighbours_A": {"Cu": [2.5, 2.52, 2.59, 2.61, 2.61, 2.63, 2.69, 2.75, 2.87], "Ta": [2.56, 2.56, 2.91], "N": [3.36]}, "guest_Voronoi_volume_A3": 13.0, "largest_move_of_the_host_A": 0.15, "guest_Bader_charge_e": -0.68, "segregation_energy_eV": -0.78}}, {"form": "in place of Cu, 1.0 Å from the plane (the roomiest site)", "such_places_per_nm2": 1.39, "r²SCAN": {"site_without_the_guest": {"neighbours": "9 Cu at a mean 2.58 Å and 3 Ta at a mean 2.81 Å", "Voronoi_volume_A3": 12.8}, "guest_to_neighbours_A": {"Cu": [2.5, 2.52, 2.58, 2.58, 2.62, 2.71, 2.72, 2.75, 2.86], "Ta": [2.55, 2.57, 2.99]}, "guest_Voronoi_volume_A3": 13.2, "largest_move_of_the_host_A": 0.2, "guest_Bader_charge_e": -0.74, "segregation_energy_eV": -0.75}}, {"form": "in place of Cu, 1.1 Å from the plane", "such_places_per_nm2": 1.39, "r²SCAN": {"site_without_the_guest": {"neighbours": "9 Cu at a mean 2.56 Å and 3 Ta at a mean 2.87 Å", "Voronoi_volume_A3": 12.5}, "guest_to_neighbours_A": {"Ta": [2.42, 2.74], "Cu": [2.51, 2.53, 2.53, 2.53, 2.56, 2.59, 2.78, 2.83, 2.96]}, "guest_Voronoi_volume_A3": 13.1, "largest_move_of_the_host_A": 0.13, "guest_Bader_charge_e": -0.66, "segregation_energy_eV": -0.75}}, {"form": "in place of Cu, 1.0 Å from the plane", "such_places_per_nm2": 1.39, "r²SCAN": {"site_without_the_guest": {"neighbours": "9 Cu at a mean 2.57 Å and 3 Ta at a mean 2.79 Å", "Voronoi_volume_A3": 12.5}, "guest_to_neighbours_A": {"Cu": [2.49, 2.52, 2.58, 2.6, 2.63, 2.66, 2.71, 2.78, 2.85], "Ta": [2.53, 2.58, 2.93]}, "guest_Voronoi_volume_A3": 13.1, "largest_move_of_the_host_A": 0.19, "guest_Bader_charge_e": -0.69, "segregation_energy_eV": -0.73}}, {"form": "in place of Cu, 1.0 Å from the plane (the tightest site)", "such_places_per_nm2": 1.39, "r²SCAN": {"site_without_the_guest": {"neighbours": "9 Cu at a mean 2.43 Å and 1 Ta at a mean 2.46 Å", "Voronoi_volume_A3": 11.0}, "guest_off_that_site_A": 1.18, "guest_to_neighbours_A": {"Ta": [2.39, 2.88], "Cu": [2.46, 2.48, 2.5, 2.56, 2.62, 2.62, 2.62, 2.89, 2.97]}, "guest_Voronoi_volume_A3": 13.2, "largest_move_of_the_host_A": 1.05, "guest_Bader_charge_e": -0.62, "segregation_energy_eV": -0.37}}], "lowest_form": {"segregation_energy_eV": {"r²SCAN": -0.81, "PBEsol": -0.77, "RPBE": -0.79}, "agreement": "The methods agree on the sign. In r²SCAN, PBEsol and RPBE the interface binds the guest. They span 0.04 eV, or 5% of the largest."}, "cohesion": {"method": "The cell is parted between its two materials by 13 Å of vacuum, with a dipole correction, and relaxed. The change in the work of separation is the guest's energy on the faces less that in its lowest form at the interface (Rice and Wang's measure), so a positive one strengthens it and a negative one embrittles it. This is ideal brittle parting, with no plasticity, and it matters only as far as the guest gathers there. r²SCAN relaxed 8 of the potential's forms on the faces. The two materials stay joined at the cell's second interface.", "lab_check": "This sort missed its lab check, of the sign of a guest's effect on adhesion. With the guest in the lowest form that counted on either face, r²SCAN (in some cases r²SCAN+rVV10) had the right sign in 12 of 13 cases where it lowers a measured adhesion, and in 6 of 11 where it raises one (3 of 11 before we found values on oxides' faces unsound, and stopped counting them). With the guest kept on the wire's face those were 9 of 13 and 9 of 11. Most of the measurements are loose, and a bare face can be far more reactive than a real one.", "doubts": ["Some of these results are doubtful; see the notes after them."], "with_the_guest_on_the_face_of_the_wire": {"form": "in place of Cu, 2.0 Å beneath the outermost plane of the face of Cu", "r²SCAN": {"site_without_the_guest": {"neighbours": "12 Cu at a mean 2.52 Å", "Voronoi_volume_A3": 11.3}, "guest_to_neighbours_A": {"Cu": [2.52, 2.52, 2.52, 2.56, 2.56, 2.56, 2.56, 2.56, 2.56, 2.58, 2.58, 2.59]}, "guest_Voronoi_volume_A3": 11.8, "largest_move_of_the_host_A": 0.07, "guest_Bader_charge_e": -0.22, "change_in_work_function_eV": 0.01, "segregation_energy_eV": 0.11}, "change_in_work_of_separation_eV_per_guest": {"r²SCAN": 0.92, "PBEsol": 0.88, "RPBE": 0.88}}, "with_the_guest_on_the_face_of_the_other_material": {"form": "added, 1.8 Å beyond the outermost plane of the face of TaN", "r²SCAN": {"guest_to_neighbours_A": {"Ta": [2.44, 2.49, 2.5]}, "largest_move_of_the_host_A": 0.17, "guest_Bader_charge_e": -1.02, "change_in_work_function_eV": -0.68}}, "notes_on_the_results": {"doubts": ["The clean Cu parts more easily within itself, so this isn't where the joint would break, and its own atoms may also gain by staying on the other face."]}}, "structure": {"about": "The lowest form at the interface, relaxed in r²SCAN, in Å, from the guest outwards. The interface is normal to z.", "cell": [[8.849, 2.19, 0.0], [-6.321, 6.569, 0.0], [-0.134, -0.083, 24.787]], "atoms": "Ru 0.00 0.00 0.00; Ta 0.49 1.15 2.10; Cu 1.48 -2.04 -0.09; Cu -0.96 2.33 -0.19; Cu -2.44 0.32 -0.59; Cu -1.58 -2.00 -0.22; Cu 0.08 -1.22 -2.26; Cu 2.56 0.36 -0.10; Ta -0.29 -1.76 1.98; Cu 1.34 1.06 -2.19; Cu -1.10 1.05 -2.38; Cu 1.49 2.51 -0.04; Ta -2.42 0.43 1.88; N -0.83 -0.11 3.33; Ta 2.59 -1.07 2.11; Cu 2.62 -1.12 -2.17; Cu -2.46 -1.16 -2.42; Cu -0.01 -3.94 -0.05; Cu 0.13 3.26 -2.23; N 2.10 0.56 3.52; Cu -1.18 -3.35 -2.25; Cu -3.35 2.56 -0.17; Cu -3.92 -1.58 -0.15; Cu 1.38 -3.35 -2.19; Ta -1.66 3.33 2.10; N 1.30 -2.30 3.39; Cu 3.97 -1.75 -0.06; Ta 3.42 1.78 2.12; N -0.09 2.73 3.51; Cu 1.36 -0.39 -4.27; Cu -1.15 -0.40 -4.37; Cu -3.72 1.12 -2.40; Cu 3.85 1.13 -2.25; Cu -2.35 3.29 -2.25; N -1.58 -2.89 3.27; Cu 0.12 1.82 -4.35; Ta 1.32 4.02 2.25; N -2.90 2.02 3.35; Ta 0.74 -0.74 4.78; Cu -4.86 0.68 -0.14; N -3.64 -0.78 3.21; Cu 0.10 -2.60 -4.33; Ta -1.38 1.43 4.79; Cu -2.42 1.82 -4.36; Ta -2.11 -1.33 4.71; Cu 2.61 1.81 -4.32; Ta 1.76 2.41 4.58; Cu 2.62 -2.57 -4.26; Cu -2.43 -2.61 -4.37; Ta -4.57 2.61 2.06; N 4.19 -1.62 3.52; Cu 5.17 -1.08 -2.17; Cu -3.71 -0.38 -4.38; Cu 3.89 -0.39 -4.26; Ta 5.49 -0.42 2.11; Ta -0.01 -3.56 4.71; N 0.52 1.12 5.84; Cu 1.37 3.99 -4.35; Ta 3.95 0.24 4.70; Ta 2.86 -2.94 4.77; Ta -4.15 0.78 4.72; Cu 0.11 0.35 -6.39; N 2.61 -1.06 5.76; N -0.54 -1.97 6.17; Cu 6.34 -2.00 -0.04; Cu -6.24 1.08 -2.22; N -5.71 1.36 3.32; Cu 1.36 -1.84 -6.35; N -2.63 0.22 6.24; Cu -1.16 -1.85 -6.41; Cu -2.43 0.35 -6.40; Cu -4.99 1.82 -4.36; Cu 2.62 0.35 -6.35; N -1.62 3.33 5.84; Cu -1.16 2.56 -6.40; Cu 1.36 2.55 -6.43; N 3.24 1.83 6.03; Cu 5.18 -2.56 -4.31; Ta -0.79 -0.10 7.28; N 1.21 3.94 6.08; Ta 2.03 0.42 7.28; Cu 0.09 -4.03 -6.44; Cu 3.89 -1.83 -6.34; Ta 1.34 -2.28 7.24; Ta -0.16 2.60 7.28; Cu -3.71 2.56 -6.38; Ta 6.02 -1.99 4.59; Ta -2.88 2.08 7.28; Cu -4.98 0.36 -6.41; N -4.74 2.40 6.15; Cu 5.14 0.34 -6.39; N 5.50 -0.51 6.07; Ta -1.78 -3.17 7.48; Ta -3.96 -1.03 7.29; Ta 4.05 -1.71 7.28; Cu 0.12 -1.11 -8.44; Cu -1.15 1.09 -8.42; Cu 1.39 1.08 -8.47; N 0.73 -0.71 8.68; Cu -2.45 -1.12 -8.42; Cu 2.62 -1.10 -8.43; N -2.14 -1.36 8.58; N -1.39 1.43 8.74; N 1.56 2.12 8.60; Cu 0.09 3.28 -8.52; Cu 1.35 -3.26 -8.47; Cu -1.18 -3.29 -8.53; N 0.03 -3.54 8.55; Cu -3.71 1.11 -8.42; Cu 6.42 -1.85 -6.44; Cu 3.86 1.08 -8.44; Cu -2.44 3.31 -8.42; N 3.73 -0.02 8.70; N -4.19 0.75 8.58; N 2.86 -2.97 8.69; Ta -5.98 1.20 7.45; Cu 5.13 -1.12 -8.47; Ta 0.35 1.03 9.97; Ta -0.49 -1.98 9.95; Ta 2.45 -1.22 9.85; Ta -2.65 0.20 10.07; Cu -1.18 -0.41 -10.39; Ta 3.29 1.72 9.91; N 5.74 -2.24 8.61; Ta -1.75 3.20 9.96; Cu -6.23 1.09 -8.53; Cu 1.38 -0.39 -10.54; Ta 1.22 3.92 9.82; Cu 0.17 1.76 -10.53; Cu -2.40 1.87 -10.39; Cu 0.04 -2.52 -10.61; Cu -3.75 -0.34 -10.41; Cu 2.66 1.85 -10.62; Cu -2.54 -2.59 -10.53; Cu 2.64 -2.51 -10.53; Cu 3.85 -0.35 -10.54; Ta -4.76 2.39 9.95; Ta 5.48 -0.48 9.92; Cu 1.35 4.01 -10.63; Cu -4.95 1.93 -10.54; Cu 5.14 -2.59 -10.61; Cu -0.16 -0.11 12.20; Cu 2.30 0.28 12.06; Cu 1.29 -2.04 12.09; Cu 1.37 2.48 12.05; Cu -1.05 2.19 12.19; Cu -1.72 -1.96 12.17; Cu -2.44 0.41 -12.25; Cu -0.15 -3.95 12.06; Cu 3.82 -1.74 12.07; Cu -3.47 2.60 12.18; Cu 4.72 0.58 12.17; Cu -4.98 0.66 12.15; Cu 6.20 -2.04 12.04"}, "run_times": ["relaxations with the learned potential PET-MAD, which propose the guest's sites, 3 runs (108 to 154 atoms): 247 to 335 s each on 16 vCPUs (AMD EPYC).", "r²SCAN relaxation, 3 runs (108 atoms): 95 to 492 s each on 8 vCPUs (AMD EPYC).", "r²SCAN relaxation, in which at least one calculation stopped for want of memory, 2 runs: 222 to 716 s each on 8 vCPUs (AMD EPYC, Intel Xeon).", "r²SCAN relaxation, 2 runs (109 to 154 atoms): 289 to 307 s each on 16 vCPUs (AMD EPYC).", "r²SCAN single point, with a search for lower electronic states, in the DFT code, 3 runs (108 to 154 atoms): 36 to 99 s each on one H200.", "r²SCAN single point, with a search for lower electronic states, in the DFT code (108 atoms): 1,008 s on 16 vCPUs (AMD EPYC).", "PBEsol stresses of the perfect crystal, for its lattice, in the DFT code (1 atoms): 4 s on 16 vCPUs (AMD EPYC).", "PBEsol single point, with a search for lower electronic states, in the DFT code, 3 runs (108 to 154 atoms): 22 to 44 s each on one H200.", "RPBE stresses of the perfect crystal, for its lattice, in the DFT code (1 atoms): 5 s on 16 vCPUs (AMD EPYC).", "RPBE single point, with a search for lower electronic states, in the DFT code, 2 runs (108 to 154 atoms): 26 to 50 s each on one H200.", "RPBE single point, with a search for lower electronic states, in the DFT code, 5 runs (108 to 155 atoms): 30 to 133 s each on one H100.", "r²SCAN relaxation, in which at least one calculation stopped for want of memory, 8 runs: 1,134 to 2,196 s each on 16 vCPUs (AMD EPYC, AMD EPYC 9755, Intel Xeon, Intel Xeon 6975P-C).", "r²SCAN relaxation, 18 runs (154 to 155 atoms): 17 to 181 s each on one H100.", "r²SCAN relaxation (154 atoms): 884 s on 32 vCPUs (AMD EPYC).", "r²SCAN single point, with a search for lower electronic states, in the DFT code, 11 runs (154 to 155 atoms): 46 to 150 s each on one H100.", "PBEsol single point, with a search for lower electronic states, in the DFT code, 4 runs (154 to 155 atoms): 37 to 50 s each on one H100.", "PBEsol single point, with a search for lower electronic states, in the DFT code (154 atoms): 705 s on 16 vCPUs (AMD EPYC).", "RPBE single point, with a search for lower electronic states, in the DFT code (154 atoms): 667 s on 16 vCPUs (AMD EPYC).", "r²SCAN relaxation (154 atoms): 34 s on one H200."]}